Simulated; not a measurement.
{"formula": "AgPO3", "space_group": "P2_1/c", "property": "band gap under pressure", "method": {"name": "r²SCAN, from cells of slightly less and more volume with the shape and atoms relaxed, at 0 K", "program": "dft", "known_error": "In our tests of r²SCAN on nine mostly stiff crystals without moments, the gap's dE/d ln V was on average 1.0 eV from the measured one and its dE/dP 7 meV per GPa, though a soft crystal's error per GPa can be many times that."}, "notes": ["The remaining notes are on the crystal's structure and ground state.", "r²SCAN puts Cu's and Ag's filled d levels too high, so such a compound's gap is typically 0.8 to 1.5 eV too narrow, and can close."], "caution": "Some of these results are doubtful; see the notes after them.", "structure": {"cell": {"a": 7.348, "b": 5.972, "c": 13.643, "beta": 118.53}, "sites": [["Ag", "4e", 0.0068, 0.1737, 0.1208], ["Ag", "4e", 0.2323, 0.0869, 0.4644], ["P", "4e", 0.242, 0.696, 0.2284], ["P", "4e", 0.435, 0.6065, 0.6115], ["O", "4e", 0.1166, 0.6379, 0.7525], ["O", "4e", 0.1339, 0.5512, 0.1267], ["O", "4e", 0.2449, 0.0323, 0.0443], ["O", "4e", 0.3617, 0.5461, 0.3376], ["O", "4e", 0.4341, 0.6829, 0.7246], ["O", "4e", 0.4777, 0.7, 0.0569]], "relaxed_in": "r²SCAN", "starting_structure": "a measured one from the Crystallography Open Database"}, "values": {"gap_slope_with_pressure_meV_per_GPa": -21.9, "gap_slope_with_log_volume_eV": 1.04, "least_direct_gap_slope_with_log_volume_eV": 0.79, "hydrostatic_bulk_modulus_GPa": 47.7}, "ground_state": {"method": "r²SCAN", "program": "dft", "energy_above_hull_meV_per_atom": 0, "band_gap_eV": 2.46, "magnetic_order": "none"}, "notes_on_the_results": {"notes": ["With 2% less and more volume (steps of 0.02 in ln V), and the shape and atoms relaxed, the pressure changes by +1.00 and −0.91 GPa, which is a bulk modulus of 47.7 GPa. Each 1% of volume changes a by 0.14%, b by 0.23% and c by 0.60%, and the angles too.", "The r²SCAN gap changes by −22 meV when squeezed and by +20 meV when stretched, so dE/d ln V is 1.04 eV and dE/dP is −21.9 meV per GPa.", "The least direct gap changes by −16 meV when squeezed and by +16 meV when stretched, so its dE/d ln V is 0.79 eV and its dE/dP is −16.5 meV per GPa.", "A slope of under 1 eV in the volume is within the method's error, so even its sign is unsure."]}, "run_times": {"this_property": ["r²SCAN relaxation in a fixed cell, 9 runs (40 atoms, 80 k-points): from 30 s (2 steps) to 1.7 min (7 steps) on 16 vCPUs (AMD EPYC), summing to 9.5 min.", "r²SCAN single point with band energies, 3 runs (40 atoms, bands at 39 k-points): from 15 s to 22 s (both of those: 18 k-points) on 16 vCPUs (AMD EPYC), summing to 56 s.", "Together these used 2.8 vCPU-hours."]}}